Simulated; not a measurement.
{"step": "CHCHCHCC* → CHCHCH* + C2*", "face": "RuAl(100)", "about": "Part of a network of reactions for the thermal atomic layer deposition of RuAl on itself. The slab was cut from the crystal at rev-vdW-DF2's lattice (a = 2.993 Å), and is 8.8 Å thick, with its lowest 57% of atoms held and Al outermost. In rev-vdW-DF2 it had the lowest surface energy of 8 endings of 5 low-index faces that aren't polar, each in its smallest cell, at chemical potentials midway between those of the film's equilibria with its two neighbouring solids. In rev-vdW-DF2's tests of this slab with Cl, CO and an adatom, a finer k-mesh than the energies' moved an energy of adsorption by up to 0.02 eV (0.9%), a wider cell (where the site was the same) by 0.02 eV (0.9%), and more held layers by 0.02 eV (1.2%), where the percentages are of those energies' mean size.", "method": "Plane-wave PAW DFT in our DFT code. rev-vdW-DF2 made the structures and vibrations, from starts that learned potentials proposed, and r²SCAN+rVV10, optB88-vdW and RPBE are single points on those structures. optB88-vdW is close kin to rev-vdW-DF2, so their agreement shows little, and RPBE has no dispersion, so it binds large fragments too weakly. A star marks what is adsorbed. Each fragment is alone in its cell on a clean face, where a film that grows is crowded and rough. Energies are electronic, with no zero-point energy unless they say so. The slab is Al48Ru36, with its lowest 48 atoms held, in a cell of 1.07 nm² by 25 Å, with a dipole correction. Its k-mesh is 2×2 shifted for structures and 3×3 for energies, which are extrapolated from a Gaussian smearing of 0.2 eV. Each energy had a search for lower electronic states. rev-vdW-DF2's also tested for a magnet, and the other methods have spin only where it found one. Wavenumbers are with the slab held still, so by the reduced mass the stretch of a bond to one of its atoms is too low, by up to about half where that atom is much the lighter. Reactants and products are each at their lowest found, and apart, from runs that aren't among those timed here. Atoms count as bonded within 1.22 times the sum of their covalent radii plus 0.1 Å, and hollows of different stacking aren't told apart.", "search": "The learned potential PET-MAD began 18 scans and 40 guesses with the bonds half made, and refined the lowest, which it also tried at 24 other places. Another learned potential climbed from 32 copies of the lowest tops. DFT tried 2 of the lowest paths, and a lower one may exist. Moves between sites and conformers are taken to be faster than the step. One calculator jumped between all these structures, which is the likely cause of any warning on its trajectory's energy.", "known_errors": ["Against 15 barriers of small molecules on Ru, Rh, Ir and NiAl, derived from measurements (three are those of functionals that match molecular beams, one of them RPBE), the mean absolute error was 0.41 eV (46% of the mean size) in rev-vdW-DF2, 0.50 (55%) in r²SCAN+rVV10, 0.35 (39%) in optB88-vdW and 0.16 (18%) in RPBE. On average rev-vdW-DF2 put the 7 from the gas 0.56 eV (77%) too low, the 5 splittings on the surface 0.29 eV (31%) too low and the 3 recombinations 0.28 eV (22%) too high. In rev-vdW-DF2, 29 differences between them of over 0.2 eV (0.87 on average) were 58% off, and 86% had the right sign. So rev-vdW-DF2 missed our pass mark (0.2 eV and 25%, with differences under 50% off and 85% right in sign). RPBE met it. Trends between faces are barely tested. No measured case had a halogen, a precursor or a large ligand, or was on Mo or a silicide.", "A random 162 steps were searched again on PET-MAD alone, about three times as hard and from another seed. In rev-vdW-DF2 its top was over 0.1 eV lower (about 14% of a typical barrier) in 24, and that much higher in 11. Only 10 of the lower ones were converged saddles that lead to the products, and those were at most 0.5 eV lower.", "As a test of the program alone, VASP made r²SCAN+rVV10 single points on the same structures for 1099 steps of smaller fragments without spin. Its barriers differed from our DFT code's by a mean 0.004 eV (0.6% of their mean size), and by at most 0.03."], "outcome": "The top is a saddle that was converged on DFT's forces, with a negative curvature along its mode. DFT relaxations from its two sides gave the structures before and after it. Those could stop at 0.05 eV/Å, so either may be a shelf and no true minimum.", "top_above_the_reactants_eV": {"rev-vdW-DF2": 1.15, "r²SCAN+rVV10": 1.1, "optB88-vdW": 1.08, "RPBE": 1.16, "range": "0.08 eV, 7% of their mean size (0.07 eV without RPBE)"}, "reaction_energy_eV": {"rev-vdW-DF2": 0.32, "r²SCAN+rVV10": 0.18, "optB88-vdW": 0.24, "RPBE": 0.28, "range": "0.14 eV, 55% of their mean size (0.14 eV without RPBE)", "signs": "agree"}, "rates": {"about": "By transition-state theory, at kT/h over the highest in free energy of the top and the two sides, with no tunnelling, diffusion or count of equivalent paths. Where two fragments meet, a constant is per site, and is to be multiplied by both coverages. The adsorbate's atoms vibrate harmonically on a rigid slab, with imaginary modes and those under 50 cm⁻¹ raised to that, which understates the entropy of what is loosely bound.", "°C": [200, 300, 400], "forward": {"rev-vdW-DF2_zero_point_change_to_the_top_eV": -0.08, "rev-vdW-DF2_prefactor_over_the_top_at_300_°C_per_s": "1.7e+13", "log10_rate_constant_per_s": {"rev-vdW-DF2": [1.8, 3.8, 5.3], "r²SCAN+rVV10": [2.3, 4.3, 5.7], "optB88-vdW": [2.5, 4.5, 5.8], "RPBE": [1.6, 3.7, 5.2], "range": [0.9, 0.8, 0.6], "range_without_RPBE": [0.7, 0.7, 0.5]}}, "backward": {"rev-vdW-DF2_zero_point_change_to_the_top_eV": 0.0, "rev-vdW-DF2_prefactor_over_the_top_at_300_°C_per_s": "2.8e+12", "log10_rate_constant_per_s": {"rev-vdW-DF2": [3.6, 5.2, 6.2], "r²SCAN+rVV10": [2.7, 4.4, 5.6], "optB88-vdW": [3.5, 5.1, 6.1], "RPBE": [3.0, 4.7, 5.8], "range": [0.9, 0.8, 0.6], "range_without_RPBE": [0.9, 0.8, 0.6]}}}, "in_rev-vdW-DF2": {"apart": {"CHCHCHCC*": "C to 2 Al and 1 Ru; C to 2 Al (×2); C to 1 Al", "CHCHCH*": "C to 2 Al (×2)", "C2*": "C to 2 Al (×2)"}, "along_the_path": {"before": {"eV_against_the_top_on_the_structures_mesh": -1.16, "parting_C2–C3_Å": 1.46, "bonded": "C to 2 Al and 1 Ru; C to 2 Al (×2); C to 1 Al"}, "top": {"eV_against_the_top_on_the_structures_mesh": 0.0, "parting_C2–C3_Å": 2.31, "bonded": "C to 2 Al and 1 Ru (×2); C to 1 Al; C to 2 Al"}, "after": {"eV_against_the_top_on_the_structures_mesh": -0.07, "parting_C2–C3_Å": 2.76, "bonded": "C to 2 Al and 1 Ru (×2); C to 1 Al; C to 2 Al"}}, "at_the_top": {"bonds_to_the_slab_Å": {"C1–Al(s)": [1.98, 2.09], "C1–Ru(s)": [2.48], "C2–Al(s)": [1.95, 2.48], "C2–Ru(s)": [2.48], "C3–Al(s)": [1.99], "C7–Al(s)": [2.05, 2.12]}, "own_bonds_Å": {"C1–C2": 1.31, "C3–H4": 1.1, "C3–C5": 1.38, "C5–H6": 1.1, "C5–C7": 1.45, "C7–H8": 1.11}, "bader_charge_e": -3.78, "bader_charges_e": {"C1": -1.12, "C2": -0.81, "C3": -0.67, "H4": 0.01, "C5": -0.05, "H6": 0.01, "C7": -1.13, "H8": -0.02}, "work_function_eV": {"clean": 3.36, "with_it": 4.01}, "d_band_centre_of_the_bonded_atoms_when_clean_eV": -1.24, "largest_move_of_a_slab_atom_Å": 0.25, "wavenumbers_cm-1": "237i 156 188 280 304 315 364 369 426 453 516 628 725 751 922 994 1101 1198 1266 1390 1543 2901 2933 3018", "structure_Å": "C1 0.00 0.00 1.17; C2 0.66 -1.14 1.21; C3 2.77 -0.75 2.06; H4 2.36 -0.13 2.86; C5 3.57 -1.80 2.47; H6 3.82 -1.82 3.54; C7 4.20 -2.84 1.69; H8 4.98 -3.37 2.28; Ru(s) 0.61 -0.50 -1.18; Al(s) 0.16 1.67 0.13; Al(s) -1.54 -0.90 0.08; Al(s) 1.01 -2.68 0.08; Al(s) 2.76 -0.08 0.18; Al(s) 5.14 -1.83 0.09; Al(s) 3.55 -4.08 0.20"}}, "run_times": ["a search for a fragment's poses with the learned potential PET-MAD (92 atoms): 1,155 s on 16 vCPUs (AMD EPYC).", "a search for a step's saddles with the learned potential PET-MAD (92 atoms): 403 s on 16 vCPUs (AMD EPYC).", "rev-vdW-DF2 search for a saddle and its ends in our DFT code, with the learned potential PET-MAD choosing the steps, 2 runs (92 atoms): 314 to 393 s each on 16 vCPUs (AMD EPYC).", "rev-vdW-DF2 relaxation of a slab in our DFT code (84 atoms): 28 s on 16 vCPUs (AMD EPYC).", "rev-vdW-DF2 single point on a slab in our DFT code, with a search for lower electronic states, 3 runs (84 to 92 atoms): 19 to 278 s each on 16 vCPUs (AMD EPYC).", "r²SCAN+rVV10 single point on a slab in our DFT code, with a search for lower electronic states, 2 runs (84 to 92 atoms): 89 to 137 s each on 16 vCPUs (AMD EPYC).", "optB88-vdW single point on a slab in our DFT code, with a search for lower electronic states, 2 runs (84 to 92 atoms): 42 to 69 s each on 16 vCPUs (AMD EPYC, Intel Xeon).", "RPBE single point on a slab in our DFT code, with a search for lower electronic states, 2 runs (84 to 92 atoms): 21 to 52 s each on 16 vCPUs (AMD EPYC).", "searches for saddles and their ends with a learned potential, and not DFT (92 atoms): 21 s on one shared H100.", "rev-vdW-DF2 force constants of an adsorbate by finite differences in our DFT code, 2 runs (92 atoms): 334 to 417 s each on 16 vCPUs (AMD EPYC)."]}